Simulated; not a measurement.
{"formula": "ScVO4", "space_group": "P2/c", "property": "refractive index and optical absorption", "method": {"name": "r²SCAN by independent particles, moved to HSE06's gap, without excitons, local fields, phonons or spin–orbit coupling", "program": "dft", "known_error": "In our tests on 54 crystals with direct gaps over 1.2 eV, it missed the refractive index measured below the gap by 3% on average, while Abbe numbers were about a quarter too high, and absorption near the edge was often only half the measured."}, "notes": ["The onsets share the error of HSE06's gap. In our tests on 25 oxides of early transition metals to which it gave 2 to 4 eV, HSE06 missed the measured gap, mostly an edge of absorption, by 0.4 eV on average, and was usually too wide.", "Coordinates of k are in the reciprocal axes of the conventional cell.", "The remaining notes are on the crystal's structure and ground state.", "In our tests on thirteen oxides of pentavalent V, the gap in r²SCAN was from 13% narrower than the measured one to 30% wider, and more often wider."], "structure": {"cell": {"a": 4.75, "b": 5.249, "c": 4.947, "beta": 96.97}, "sites": [["Sc", "2e", 0, 0.2473, 0.25], ["V", "2f", 0.5, 0.6972, 0.25], ["O", "4g", 0.2512, 0.0971, 0.5981], ["O", "4g", 0.2653, 0.4215, -0.0023]], "relaxed_in": "r²SCAN", "starting_structure": "a calculated one from the Open Quantum Materials Database"}, "values": {"refractive_index_at_long_wavelengths": 2.41, "electronic_permittivity": 5.79, "refractive_index_at_589_nm": 2.52, "refractive_index_at_589_nm_by_polarisation": {"along b": 2.42, "at 8° from c": 2.45, "nearly perpendicular to the bc plane": 2.67}, "birefringence_at_long_wavelengths": 0.217, "birefringence_at_589_nm": 0.25, "abbe_number": 17, "onset_of_direct_absorption_at_1_per_μm_eV": 3.55, "onset_above_band_gap_eV": 0.17, "onset_of_direct_absorption_at_10_per_μm_eV": 4.01, "direct_absorption_at_589_nm_per_μm": 0, "efficiency_of_an_ideal_solar_cell_0.5_μm_thick_by_direct_absorption_percent": 1.0}, "ground_state": {"method": "r²SCAN", "program": "dft", "energy_above_hull_meV_per_atom": 57, "magnetic_order": "none"}, "notes_on_the_results": {"notes": ["Every transition is moved up by 1.18 eV, which makes the least direct gap 3.55 eV, as in HSE06. The band gap in HSE06 is 3.38 eV, and without phonons nothing is absorbed between the two.", "The transition across r²SCAN's least direct gap, at the zone-boundary point k = (0, 0.5, 0), is weak: its Kane energy 2|p|²/m is 0.44 eV, as a mean over polarisations. The first transition at that point whose mean Kane energy is 1 eV or more lies 2.71 eV higher.", "Some polarisation reaches 1 per μm at 3.55 eV, and at 3.86 eV all of them do, a spread of 0.31 eV. The first polarisation lies at 23° from c and the last at 31° from a, 89° apart.", "Up to 11 eV, the mean ε₂, smoothed, has peaks of 7.9 at 5.1 eV and 7.7 at 8.2 eV.", "The remaining notes are on the crystal's structure and ground state.", "The crystal lies 57 meV per atom above another structure of this formula, a measured one (COD 4501809) in space group I4_1/amd."]}, "run_times": {"this_property": ["HSE06 single point with band energies (12 atoms, 90 k-points, bands at 10 k-points): 22 s on 16 vCPUs (AMD EPYC).", "r²SCAN single point with independent-particle optics, 2 runs (12 atoms, 150 k-points): 15 s (1 k-point for the optics, 37 empty bands) and 3.5 min (51 empty bands) on 4 vCPUs (AMD EPYC).", "Together these used 21 vCPU-minutes."]}}